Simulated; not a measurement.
{"formula": "Cs4AuCl3", "space_group": "Cmmm", "property": "Mössbauer parameters", "of": {"nucleus": "197Au"}, "method": {"name": "r²SCAN+rVV10", "program": "dft", "known_error": "Those of linear gold(I) were 11 to 38% too small, and those of square-planar gold(III) up to 1.9 mm/s off, most of all where the measured one is near zero."}, "notes": ["Spin–orbit coupling is left out, which can move the gradients at and beside Au. In our tests it moved some heavy elements' by next to nothing, and Bi's in Bi₂Se₃ by over half.", "Where the asymmetry is near 1, the signs and Vzz's axis say little.", "The line was fitted to shifts from −1.47 to +2.45 mm/s, so one outside that range may be further off.", "The remaining notes are on the crystal's structure and ground state.", "In our tests on compounds of Rh, Ir, Pd, Pt or Au with oxygen or a halogen, the gap in r²SCAN+rVV10 was typically 30 to 50% narrower than HSE06's, which may itself be too wide."], "values": {"sites": {"Au": {"isomer_shift_mm_per_s": null, "quadrupole_splitting_mm_per_s": 0.06, "Vzz_1e21_V_per_m2": 0.52, "asymmetry": 0.97, "Vzz_axis": "along a"}}}, "structure": {"cell": {"a": 9.898, "b": 13.951, "c": 4.917}, "sites": [["Cs", "4g", 0.2427, 0, 0], ["Cs", "4j", 0, 0.2468, 0.5], ["Au", "2c", 0.5, 0, 0.5], ["Cl", "2d", 0, 0, 0.5], ["Cl", "4e", 0.25, 0.25, 0]], "relaxed_in": "r²SCAN+rVV10", "starting_structure": "a calculated one from the Alexandria database"}, "ground_state": {"method": "r²SCAN+rVV10", "program": "dft", "energy_above_hull_meV_per_atom": 60, "magnetic_order": "none"}, "notes_on_the_results": {"notes": ["The parameters are for atoms at rest. Velocities are for the γ ray of 77.3 keV. The splitting has the sign of eQVzz, for the ground level's tabulated quadrupole moment Q of +547 mb (Stone, IAEA, INDC(NDS)-0833, 2021).", "At Au the isomer shift comes out as +9.05 mm/s.", "By Löwdin's projections in the DFT code, Au's d orbitals hold 9.82 electrons, and dxy + dx²−y² − (dxz + dyz)/2 − dz² is 0.00, with z along the axis of Vzz. These counts move charge from anions to cations, so they compare only between sites with like neighbours, and to about 0.03 electron. A positive imbalance makes Vzz more positive, but uneven p orbitals, which aren't counted, often outweigh it.", "The isomer shift is against a source in Pt, from the density at the nucleus by a straight line that is fitted to the measured shifts of 12 sites. It misses those by nearly a fifth of their range, so the shift isn't given as a value."]}, "run_times": {"this_property": ["r²SCAN+rVV10 single point with electric field gradients (8 atoms, 120 k-points): 17 s on 4 vCPUs (Intel Xeon).", "r²SCAN+rVV10 single point (8 atoms, 120 k-points): 29 s on 4 vCPUs (Intel Xeon).", "Together these used 3.1 vCPU-minutes."]}}